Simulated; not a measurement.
{"formula": "C6H12MnN8O2", "space_group": "C2/c", "property": "lattice thermal conductivity", "of": {"temperature_K": 300}, "method": {"name": "the phonons' Boltzmann equation with three-phonon, four-phonon and isotope scattering but none by spins, and wave-like tunnelling between branches, on forces from r²SCAN+rVV10", "program": "The DFT code, phono3py 4.13 and FourPhonon 1.3, with our own scripts for the force constants", "known_error": "In our tests near 300 K, some in PBEsol, crystals that were too anharmonic for this method or had imaginary modes came out at 0.3 to 4 times the measured value."}, "notes": ["The forces are those of the antiferromagnetic state that was calculated, at 0 K. Heat that the spins carry is left out, and so is their scattering of phonons. That scattering would lower the lattice's part, above all where the spins are disordered. In our test at 300 K, MnF₂, MnO and MnTe, and NiO and Fe₂O₃ with a U, came out at 0.7 to 1.4 times their measured conductivities, but Cr₂O₃ at 3.4 times.", "An element's sites are numbered in the order in which the structure lists them.", "Wavevectors q are in the reciprocal axes of the conventional cell.", "The remaining notes are on the crystal's structure and ground state.", "r²SCAN makes azides too stable beside N₂. So an azide can seem stable though the real one would release energy by giving off N₂.", "Without a U, the gap in r²SCAN+rVV10 of a compound with moments on an open d shell can be several times too narrow.", "r²SCAN+rVV10 can choose the wrong magnetic order, or give one to a crystal that really has none."], "caution": "Some of these results are doubtful; see the notes after them.", "structure": {"cell": {"a": 20.08, "b": 7.635, "c": 7.156, "beta": 92.66}, "sites": [["Mn", "4c", 0.25, 0.25, 0], ["C", "8f", 0.0315, 0.1973, 0.7932], ["C", "8f", 0.0325, 0.1036, 0.2922], ["C", "8f", 0.0693, 0.2695, 0.3323], ["O", "8f", 0.1757, 0.064, 0.0626], ["N", "8f", 0.0629, 0.0472, 0.835], ["N", "8f", 0.1824, 0.4668, 0.0641], ["N", "8f", 0.1964, 0.4001, 0.6365], ["N", "8f", 0.2093, 0.265, 0.7097], ["H", "8f", 0.0387, 0.364, 0.4045], ["H", "8f", 0.0582, 0.3175, 0.8293], ["H", "8f", 0.0846, 0.3307, 0.2026], ["H", "8f", 0.1147, 0.2439, 0.4165], ["H", "8f", 0.1368, 0.0513, 0.9727], ["H", "8f", 0.1875, 0.0532, 0.6102]], "relaxed_in": "r²SCAN+rVV10", "starting_structure": "a measured one from the Crystallography Open Database"}, "values": {"conductivity_W_per_m_K": null}, "ground_state": {"method": "r²SCAN+rVV10", "program": "dft", "energy_above_hull_meV_per_atom": 247, "magnetic_order": "antiferromagnetic"}, "notes_on_the_results": {"notes": ["The conductivity isn't settled, since at 300 K the calculated widths of its phonons are on average 74.1% of their frequencies, counting none as over 100%, and we trust this perturbation theory only up to 8%. Without four-phonon scattering, whose calculated rates are unsure once they are so high, the mean width would be 8.7%. The fitted force constants give no imaginary phonon.", "Much of the heat would pass by tunnelling between modes, which this method overestimates in a crystal of weakly bound layers, chains or molecules. The solution itself came to 4.15 W/(m K), as a mean over directions. That and the figures below may be far off, and count as no values. In our tests, crystals that were too anharmonic mostly came out at 0.4 to 0.9 times their measured conductivities, but CuI at 4 times. The force constants were fitted to the forces in 70 randomly displaced supercells, with Born charges found by perturbation theory with PBEsol+U, on the crystal as relaxed in that, with a U of 3.9 eV on Mn.", "By direction, the solution came to 3.83 W/(m K) along a, 5.19 along b and 3.31 along c, and its principal values are 2.44, 4.81 and 5.19. The lowest lies 37° from c. The lowest isn't settled, since much of it is tunnelling between modes, which this method overestimates across weakly bound layers or chains.", "The heat capacity is 1.93 MJ/(m³ K). In displacements as large as classical thermal motion's, the cubic forces are 16% of the harmonic ones. The strongest bonds set that figure, which says little of a loosely held atom. Over all the modes, most of which carry little heat, the phonons' widths are on average 74.1% of their frequencies, and would be 8.7% without four-phonon scattering. Four-phonon collisions make 77% of the scattering of those that carry the heat.", "Half of the heat is carried by phonons below 275 cm⁻¹, and nine tenths below 553, in a spectrum that reaches 3374 and whose widest gap runs from 2175 to 3012. Half is carried by free paths of over 0.08 nm, in modes that hold 2.4% of the heat capacity. Half is carried by phonons that are faster than 0.99 km/s, and half by those that live longer than 0.11 ps. These medians follow whichever modes still carry the heat, so more scattering can raise them.", "By frequency, in steps of 100 cm⁻¹ from zero, the shares of the heat are 37, 5, 25, 14, 4, 5 and 6%, with 4% above 700. By branch, counted from the lowest at each wavevector, the first 6 carry 8, 21, 3, 0, 1 and 0%, and the other 168 together 67%.", "These are the 8 modes with the largest shares of the heat on this mesh of 90 wavevectors, each with its number of equivalent wavevectors, its frequency, speed and lifetime, and their joint share: branch 2 at q = (2/3, 0, −1/5), ×2, 29 cm⁻¹, 3.0 km/s, 0.11 ps, 4.9%; branch 2 at q = (1/3, 0, 0), ×2, 14 cm⁻¹, 2.6 km/s, 0.19 ps, 4.4%; branch 2 at q = (2/3, 1/3, 0), ×4, 39 cm⁻¹, 1.9 km/s, 0.06 ps, 2.8%; branch 2 at q = (1/3, 1/3, 0), ×4, 32 cm⁻¹, 1.8 km/s, 0.04 ps, 2.6%; branch 49 at q = (2/3, 1/3, 0), ×4, 278 cm⁻¹, 1.2 km/s, 0.22 ps, 2.5%; branch 2 at q = (0, 1/3, 0), ×2, 29 cm⁻¹, 2.4 km/s, 0.03 ps, 2.3%; branch 1 at q = (1/3, 0, −1/5), ×2, 16 cm⁻¹, 1.5 km/s, 0.18 ps, 2.3%; branch 49 at q = (1/3, 1/3, 0), ×4, 279 cm⁻¹, 1.1 km/s, 0.20 ps, 2.1%. The modes nearest Γ also stand for the longer waves that the mesh misses, so their shares, and those of the lowest frequencies, depend on the mesh. The four-phonon rates are sampled at random, so the lifetime and share of a mode that is scattered mostly that way can be far off.", "It would be 5% higher without four-phonon scattering, the same with one isotope of each element, and the same by relaxation times. Tunnelling between modes gives 100% of it, or 4.1 W/(m K), which is left out of the shares of the heat above. In grains of 100 nm, whose walls scatter every phonon, it is 4.15 W/(m K), or 100% as much. That includes 4.1 W/(m K) of tunnelling, which was calculated again with the walls' scattering added to the modes' widths. Of the heat in those grains, tunnelling aside, half is carried below 275 cm⁻¹ and nine tenths below 553, and the lowest three branches carry 32%. Tunnelling isn't calculated again for the mean values without four-phonon scattering and with one isotope of each element, but is held at 4.1 W/(m K).", "By the fitted force constants, the lowest optical mode at Γ is 50 cm⁻¹, with 43% of its kinetic energy on C (25% on C1 and 16% on C3), 32% on N (12% on N1), 13% on H and 12% on O; and the lowest mode of the waves that double the cell, at the zone-boundary point q = (1, 0, 0), is 15 cm⁻¹, moving the atoms mostly along b, with 40% of its kinetic energy on N (13% on N4 and 12% on N2), 26% on Mn, 15% on O and 13% on C. Under 40 cm⁻¹ the fit can be off by tens of cm⁻¹, and can hide a weak instability. A mode can be low because its atoms are heavy, so these shares needn't show which atom is held most loosely.", "At 300 K its phonons are strongly damped. Heat then also shifts their frequencies, which is left out, and can change the value by a third or more. The widths and the four-phonon share may be too high, and the conductivity too low, since the crystal has stiff bonds, with phonons up to 3374 cm⁻¹, and where such bonds swing, as in a molecular ion, this method can overstate four-phonon scattering. Hydrogen's zero-point motion is large, and its effect on the force constants is left out. In our test, r²SCAN gave LiH 1.5 times its measured conductivity, and NaH 3 times a pressed pellet's.", "In its harmonic spectrum, by frozen waves, a mode at Γ or on the zone's boundary is too soft, beside the calculation's noise, to be sure of its frequency or that it's real.", "The remaining notes are on the crystal's structure and ground state.", "Its volume ends 7% smaller than in the measured structure from which it began. The calculation leaves out thermal and zero-point expansion."]}, "run_times": {"this_property": ["Drawing of randomly displaced supercells: 9 s on 4 vCPUs (AMD EPYC).", "r²SCAN+rVV10 single point, 74 runs (spin-polarised): from 16 s (174 atoms, 4 k-points) to 3.1 min (290 atoms, 12 k-points) on 16 vCPUs, summing to 65 min.", "PBEsol+U single point (58 atoms, 24 k-points, spin-polarised): 13 s on 16 vCPUs (AMD EPYC).", "PBEsol+U relaxation, 3 runs (58 atoms, spin-polarised): from 13 s (15 k-points, 2 steps) to 76 s (24 k-points, 15 steps) on 16 vCPUs (AMD EPYC), summing to 2.0 min.", "PBEsol+U single point with band energies, 2 runs (58 atoms, 75 k-points, spin-polarised): 66 s (bands at 101 k-points) and 77 s (bands at 83 k-points) on 16 vCPUs (AMD EPYC).", "PBEsol+U DFPT permittivity and Born charges with their ground state (58 atoms, 36 k-points, further k-points of its own for the field's response, spin-polarised): 3.4 min on 16 vCPUs (AMD EPYC).", "phono3py and FourPhonon, phonon Boltzmann transport with three-phonon scattering and randomly sampled four-phonon processes, after a fit of force constants to given forces (58 atoms, 90 three-phonon q-points): 25 min on 32 vCPUs (AMD EPYC).", "Together these used 33 vCPU-hours."]}}